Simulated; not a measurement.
{"formula": "K2U3SnS8", "space_group": "R3m", "property": "refractive index and optical absorption", "method": {"name": "r²SCAN+rVV10 by independent particles, moved to HSE06's gap, without excitons, local fields, phonons or spin–orbit coupling", "program": "dft", "known_error": "We have no test on magnets, and in our tests on 54 other crystals with direct gaps over 1.2 eV, it missed the refractive index measured below the gap by 3% on average."}, "notes": ["Spin–orbit coupling, which is left out, splits a partly filled f shell, and may change the gap and this spectrum markedly.", "The onsets share the error of HSE06's gap. We have no test on such magnets, and in our tests on four magnetic dioxides of actinides HSE06 missed the measured gap by 0.3 eV on average.", "Coordinates of k are in the reciprocal axes of the conventional cell.", "The remaining notes are on the crystal's structure and ground state.", "A partly filled 5f shell has several states in r²SCAN, and a calculation can end in one that is up to 0.1 eV per atom above the lowest, with another gap and another ranking of the magnetic orders.", "The ground state's moments on uranium are the spins alone, without the orbital moments that spin–orbit coupling brings. The real moments on uranium, and their order, may be quite different, or they may vanish.", "r²SCAN puts the filled 5f levels of uranium too high and the empty ones too low, so the real gap may be much wider than r²SCAN's.", "The ground state's two gaps alone don't show whether spin–orbit coupling has inverted the bands.", "r²SCAN+rVV10 can choose the wrong magnetic order, or give one to a crystal that really has none."], "caution": "Some of these results are doubtful; see the notes after them.", "values": {"refractive_index_at_long_wavelengths": 2.36, "electronic_permittivity": 5.58, "refractive_index_at_589_nm": 2.91, "refractive_index_at_589_nm_by_polarisation": {"across c": 3.24, "along c": 2.13}, "birefringence_at_long_wavelengths": 0.463, "birefringence_at_589_nm": 1.108, "abbe_number": null, "onset_of_direct_absorption_at_1_per_μm_eV": 2.33, "onset_above_band_gap_eV": 0.14, "onset_of_direct_absorption_at_10_per_μm_eV": 2.36, "direct_absorption_at_589_nm_per_μm": 0, "efficiency_of_an_ideal_solar_cell_0.5_μm_thick_by_direct_absorption_percent": 15.4}, "structure": {"cell": {"a": 8.099, "c": 22.779}, "sites": [["K", "3a", 0, 0, 0], ["K", "3a", 0, 0, 0.3646], ["U", "9b", 0.1645, 0.8355, 0.1996], ["Sn", "3a", 0, 0, 0.7529], ["S", "3a", 0, 0, 0.1356], ["S", "3a", 0, 0, 0.5916], ["S", "9b", 0.1628, 0.8372, 0.4672], ["S", "9b", 0.1813, 0.8187, 0.9282]], "relaxed_in": "r²SCAN+rVV10", "starting_structure": "a calculated one from the Alexandria database"}, "ground_state": {"method": "r²SCAN+rVV10", "program": "dft", "energy_above_hull_meV_per_atom": 89, "magnetic_order": "ferromagnetic", "kind_of_order_is_decided_in_this_method": false}, "notes_on_the_results": {"notes": ["Every transition is moved up by 1.81 eV, which makes the least direct gap 2.20 eV, as in HSE06. That is also its band gap, to within 0.02 eV.", "The transition across r²SCAN+rVV10's least direct gap, at a point near k = (0.33, 0.33, 0.27), is forbidden or nearly so: its Kane energy 2|p|²/m is under 0.01 eV. No transition at that point up to 3.0 eV higher has a mean Kane energy of 1 eV.", "Some polarisation reaches 1 per μm at 2.32 eV, and at 2.91 eV all of them do, a spread of 0.59 eV. By axis, it is first reached at 2.32 eV across c and 2.91 eV along c.", "Up to 9 eV, the mean ε₂, smoothed by 0.1 eV, has peaks of 10 at 2.5 eV and 6.0 at 6.9 eV.", "The mean index doesn't rise from 656 nm to 486, where it is 2.69 and 1.83, so it has no Abbe number.", "Sunlight (AM1.5G) offers 10.9 mA/cm² above the band gap of 2.19 eV, of which a film 500 nm thick on a mirror, with no reflection at its front, absorbs 8.9. With only the radiative loss of a perfect absorber with that gap, a film's efficiency would be 15.4%. That is as uncertain as the absorption near the edge.", "The shift exceeds the gap that it corrects, so the strength of the absorption near the edge is uncertain. Where that absorption is strong, the index is uncertain too, even at long wavelengths. In a magnet one shift for all transitions is crude, and those within an ion's own shell, which colour many such crystals, are missing. With uranium, spin–orbit coupling could lower the edge by anything from almost nothing to about 1.2 eV, and no value from this spectrum is corrected for that. If p, d or f levels of uranium form a band edge, spin–orbit coupling mixes them, which can brighten a weak or forbidden transition, though not one that parity forbids, and can shrink the spread between polarisations. r²SCAN+rVV10 misplaces the f levels of uranium, so the transitions from or to them are unreliable.", "The remaining notes are on the crystal's structure and ground state.", "The magnetic order is undecided, since the lowest states are too close to rank with confidence."]}, "run_times": {"this_property": ["HSE06 single point with band energies, 2 runs (14 atoms, 16 k-points, bands at 5 k-points, spin-polarised): 13 to 15 min each on 16 vCPUs (Intel Xeon).", "PBEsol+U single point, 2 runs (14 atoms, 9 k-points, spin-polarised): 21 s to 2.1 min each on 4 vCPUs (Intel Xeon).", "PBEsol+U search for the lowest filling of the orbitals (14 atoms, 9 k-points, spin-polarised, light settings): 6.9 min on 4 vCPUs (Intel Xeon).", "r²SCAN+rVV10 single point with independent-particle optics, 2 runs (14 atoms, 98 k-points, spin-polarised): 3.4 min (1 k-point for the optics, 55 empty bands) and 10 min (112 empty bands, k·p interpolation between the k-points) on 16 vCPUs (Intel Xeon).", "Together these used 12 vCPU-hours."]}}